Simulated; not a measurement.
{"formula": "SrPtIn6", "space_group": "P4/mmm", "property": "surface energy and work function", "of": {"face": "(1 0 0)", "terminations": ["Sr (out of SrPtIn2), with 4 In at 2.35 Å beneath it as cut", "PtIn2 (out of SrPtIn2), with 4 In at 2.36 Å beneath it as cut"]}, "method": {"name": "r²SCAN on a slab", "program": "dft", "known_error": "In our r²SCAN tests, work functions were 0.2 eV too low on average and up to 0.7 (37 faces of 16 crystals), and five elements' mean surface energies within 21% of measurement; compounds' are untested."}, "notes": ["The surface stress is rough: in our test on one face of a metal, it went from 0.8 to 1.9 N/m with the mesh and the thickness.", "The cut shares one plane's atoms unevenly between the two sides, and a face that ends in a whole plane can have very different values.", "The cut breaks 22.7 Sr–In (3.60 to 3.93 Å), 13.6 In–In (2.94 to 3.33 Å) and 4.5 Pt–In (2.80 Å) bonds per nm², for the two new faces together.", "The slab's two sides differ, so its energy and stress are their means, and any pair of numbers is in the order of the terminations.", "The slab is bare and stoichiometric. A learned potential (PET-OMat) chose its cut and starting positions, from which r²SCAN relaxed it, with its middle held. A reconstruction may have been missed, and no other thickness was tried.", "The values leave out spin–orbit coupling."], "structure": {"cell": {"a": 4.709, "c": 9.338}, "sites": [["Sr", "1a", 0, 0, 0], ["Pt", "1b", 0, 0, 0.5], ["In", "2h", 0.5, 0.5, 0.1478], ["In", "4i", 0, 0.5, 0.3371]], "relaxed_in": "r²SCAN", "starting_structure": "a calculated one from the Open Quantum Materials Database", "slab": {"atoms": 24, "thickness_A": 14.1, "surface_cell": {"a": 4.71, "b": 9.34, "gamma": 90.0}}}, "values": {"mean_surface_energy_J_per_m2": 0.82, "work_function_eV": [2.25, 4.17], "mean_tensile_surface_stress_averaged_over_directions_N_per_m": 0.4, "outer_atoms_move_out_from_slab_middle_A": [{"Sr": -0.41}, {"Pt": -0.22, "In": 0.06}]}, "ground_state": {"method": "r²SCAN", "program": "dft", "energy_above_hull_meV_per_atom": 5, "magnetic_order": "none"}, "notes_on_the_results": {"notes": ["Another cut of this face gives 0.69 J/m², as the mean of its two sides.", "Another cut of this face gives 0.85 J/m²."]}, "run_times": {"this_property": ["The learned potential PET-OMat, first guess at the structure, which DFT may not use (8 atoms): 13 s on 4 vCPUs (Intel Xeon).", "The learned potential PET-OMat, screening and relaxations of candidate slabs, 3 runs (at most 112 atoms): from 35 s (1 face) to 4.5 min (12 faces) on 16 vCPUs (Intel Xeon), summing to 5.8 min.", "r²SCAN relaxation in a fixed cell, 6 runs (cell with vacuum): from 20 s (16 atoms, 64 k-points, 4 steps) to 53 s (32 atoms, 24 k-points, 5 steps) on 16 vCPUs, summing to 4.1 min.", "r²SCAN single point, 8 runs: from 18 s (8 atoms, 1,200 k-points) to 60 s (32 atoms, 60 k-points, cell with vacuum) on 16 vCPUs, summing to 5.3 min.", "r²SCAN single point, 2 runs (8 atoms, 1,008 k-points): 26 to 46 s each on 4 vCPUs (Intel Xeon).", "Together these used 4.2 vCPU-hours.", "These runs were for 6 cuts of its faces together."]}}